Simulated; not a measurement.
{"material": "amorphous Hf₀.₅Ti₀.₅O₁.₇₁N₀.₁₉ on Ga₂AsSb", "family": "amorphous insulators on silicon, germanium and other cubic channels", "design": {"channel": "Ga2AsSb", "host": "Ti", "guest": "Hf", "share": 0.5, "nitrogen": 0.1}, "what": "one periodic stack of amorphous Hf₀.₅Ti₀.₅O₁.₇₁N₀.₁₉ and Ga₂AsSb(001), with two interfaces", "formula": "Ga48Hf24Ti24As20N10O93Sb20", "method": "A stack is periodic, with two abrupt interfaces on Ga₂AsSb(001), and has no native oxide, interlayer, hydrogen or fixed charge. Both of the channel's faces end in Ga. The insulator has just enough extra anions to take the electrons of the faces' cut bonds. The channel is an unstrained, ordered cell of eight atoms, and not a random alloy. The insulator was melted and quenched between the faces by the learned potential PET-MAD, with every mass set to 25 u, under restraints that keep the channel whole, its back bonds free of anions, the anions apart and the film unpolarised. Then r²SCAN relaxed it for up to about eight steps at one k-point, with the channel's inner planes held, and lined up the two sides by the potentials at their atoms. The insulator's edges are medians over 6 cells of the glass alone, which PET-MAD quenched and r²SCAN relaxed. They are from PBE0 with 1/ε∞ of exact exchange, in one snapshot of PET-MAD's zero-point and 300 K vibrations. The channel's edges are HSE06's at r²SCAN's lattice, with the valence edge raised as spin–orbit coupling raises r²SCAN's. The code is our DFT code, but for the channel's lattice and spin–orbit shift and the glass's ε∞, which are VASP's.", "check_against_measurements": {"summary": "This method failed its check, against internal photoemission from one group on 12 channels and photoemission from seven groups on silicon. Between channels, a change in the insulator's conduction edge over the channel's valence edge was 0.68 eV off (root mean square), where 0.5 was allowed and predicting no change gives 0.70. A change of insulator was 0.69 eV off for electrons, against 0.64, and 0.87 for holes, against 0.92. Without silica, both were about twice as far off as predicting no change. Against internal photoemission, the conduction edges of insulators other than silica lay 0.5 eV too low on silicon, on average, and 0.5 eV too high on germanium. Barriers for holes were 0.7 eV too high on average, and Al₂O₃'s and HfO₂'s on silicon 0.9 to 2.3 eV too high. Nine of the alloy channels weren't compared, SiGe among them. The channel's gap, which the barrier for electrons subtracts, is unchecked, as are the density, the permittivity and the bonds.", "properties": {}}, "caveats": ["The potential feels no long-range field, and it sets where the ions near the interface end up, and so the interface's dipole. Melting eight pairs again in r²SCAN moved their mean barriers by up to 0.7 eV, and the standard errors leave that out.", "A stack has a gap if r²SCAN gives it over 0.3 eV at its one k-point. The others are averaged in, and the mean is unsound if they are the majority.", "By our own rule, a cell is partly crystallised if its cations' strongest Bragg peak is over half a perfect crystal's. Glassy ones have 0.15 to 0.4 of it, and some lie between.", "The hybrid's gaps of these glasses can miss those of real films by about 2 eV either way. Silica's is 9.9 eV against a measured 8.9 (Afanas'ev and Stesmans, 2000)."], "this_stack": {"electron_barrier_ev": 1.716, "hole_barrier_ev": 2.184, "r2scan_gap_at_one_k_point_ev": 1.18}, "mean_of_all_stacks": {"electron_barrier_ev": 1.324, "hole_barrier_ev": 2.575, "percent_with_a_gap": 100.0}, "partly_crystallised": false, "strongest_bragg_peak_of_the_cations": 0.209, "mean_atom_of_the_channel_faces": {"bonds_to_insulator_anions": 2.062, "bonds_to_insulator_cations": 0.188, "bonds_along_the_face": 0.0, "share_with_under_four_bonds": 0.125}, "largest_force_left_ev_angstrom": 0.125, "quench_ps": 13.8, "structure_from_learned_potential": {"lattice_angstrom": [[11.814, 0.0, 0.0], [0.0, 11.814, 0.0], [0.0, 0.0, 30.582]], "sites_fractional": [["Ga", 0.9762, 0.946, 0.5028], ["Ga", 0.2541, 0.2534, 0.5049], ["Ga", 0.9711, 0.4357, 0.4707], ["Ga", 0.262, 0.7958, 0.4884], ["Ga", 0.4988, 0.973, 0.4722], ["Ga", 0.769, 0.2443, 0.472], ["Ga", 0.4728, 0.4729, 0.482], ["Ga", 0.7529, 0.775, 0.4813], ["As", 0.1341, 0.3573, 0.4339], ["Sb", 0.3691, 0.1345, 0.4408], ["As", 0.1134, 0.8806, 0.4424], ["Sb", 0.3605, 0.6275, 0.4387], ["As", 0.6242, 0.3724, 0.4375], ["Sb", 0.8904, 0.1009, 0.4299], ["As", 0.6323, 0.8714, 0.4262], ["Sb", 0.8742, 0.6207, 0.4393], ["Ga", 0.008, 0.2439, 0.3853], ["Ga", 0.2398, 0.0058, 0.3896], ["Ga", 0.0094, 0.746, 0.3893], ["Ga", 0.2355, 0.4984, 0.3872], ["Ga", 0.5069, 0.2479, 0.388], ["Ga", 0.7417, 0.0051, 0.3827], ["Ga", 0.5034, 0.7423, 0.3866], ["Ga", 0.738, 0.5014, 0.3877], ["As", 0.125, 0.125, 0.338], ["Sb", 0.375, 0.375, 0.338], ["As", 0.125, 0.625, 0.338], ["Sb", 0.375, 0.875, 0.338], ["As", 0.625, 0.125, 0.338], ["Sb", 0.875, 0.375, 0.338], ["As", 0.625, 0.625, 0.338], ["Sb", 0.875, 0.875, 0.338], ["Ga", 0.0087, 0.0, 0.2897], ["Ga", 0.2413, 0.25, 0.2897], ["Ga", 0.0087, 0.5, 0.2897], ["Ga", 0.2413, 0.75, 0.2897], ["Ga", 0.5087, 0.0, 0.2897], ["Ga", 0.7413, 0.25, 0.2897], ["Ga", 0.5087, 0.5, 0.2897], ["Ga", 0.7413, 0.75, 0.2897], ["As", 0.125, 0.375, 0.2414], ["Sb", 0.375, 0.125, 0.2414], ["As", 0.125, 0.875, 0.2414], ["Sb", 0.375, 0.625, 0.2414], ["As", 0.625, 0.375, 0.2414], ["Sb", 0.875, 0.125, 0.2414], ["As", 0.625, 0.875, 0.2414], ["Sb", 0.875, 0.625, 0.2414], ["Ga", 0.0087, 0.25, 0.1931], ["Ga", 0.2413, 0.0, 0.1931], ["Ga", 0.0087, 0.75, 0.1931], ["Ga", 0.2413, 0.5, 0.1931], ["Ga", 0.5087, 0.25, 0.1931], ["Ga", 0.7413, 0.0, 0.1931], ["Ga", 0.5087, 0.75, 0.1931], ["Ga", 0.7413, 0.5, 0.1931], ["As", 0.125, 0.125, 0.1449], ["Sb", 0.375, 0.375, 0.1449], ["As", 0.125, 0.625, 0.1449], ["Sb", 0.375, 0.875, 0.1449], ["As", 0.625, 0.125, 0.1449], ["Sb", 0.875, 0.375, 0.1449], ["As", 0.625, 0.625, 0.1449], ["Sb", 0.875, 0.875, 0.1449], ["Ga", 0.0037, 0.0105, 0.0937], ["Ga", 0.239, 0.2508, 0.0972], ["Ga", 0.9984, 0.5145, 0.0958], ["Ga", 0.2416, 0.749, 0.0986], ["Ga", 0.5009, 0.0142, 0.0948], ["Ga", 0.7367, 0.2549, 0.0962], ["Ga", 0.5003, 0.5177, 0.0969], ["Ga", 0.7448, 0.7434, 0.0938], ["As", 0.1299, 0.3916, 0.0521], ["Sb", 0.3658, 0.142, 0.0415], ["As", 0.1279, 0.8715, 0.0536], ["Sb", 0.378, 0.6504, 0.0439], ["As", 0.6186, 0.3918, 0.0535], ["Sb", 0.8794, 0.1571, 0.0418], ["As", 0.6243, 0.8884, 0.0498], ["Sb", 0.8552, 0.6049, 0.0387], ["Ga", 0.9981, 0.3193, 0.9984], ["Ga", 0.2389, 0.9853, 0.0019], ["Ga", 0.9785, 0.769, 0.009], ["Ga", 0.2551, 0.4999, 0.0035], ["Ga", 0.4709, 0.3214, 0.0039], ["Ga", 0.7687, 0.9841, 0.0057], ["Ga", 0.4763, 0.8217, 0.9993], ["Ga", 0.6773, 0.4671, 0.9805], ["O", 0.3881, 0.642, 0.9122], ["O", 0.4908, 0.7562, 0.5818], ["Hf", 0.7211, 0.2294, 0.7995], ["O", 0.1207, 0.9914, 0.9598], ["Hf", 0.409, 0.8, 0.7496], ["O", 0.5677, 0.109, 0.9324], ["O", 0.569, 0.5984, 0.6354], ["Ti", 0.982, 0.2326, 0.5437], ["O", 0.8973, 0.8842, 0.734], ["O", 0.4469, 0.9314, 0.7881], ["O", 0.8888, 0.2571, 0.781], ["O", 0.1003, 0.476, 0.6637], ["Hf", 0.9182, 0.7739, 0.6848], ["O", 0.5173, 0.673, 0.7677], ["O", 0.845, 0.8514, 0.8371], ["O", 0.2155, 0.5874, 0.8661], ["O", 0.1461, 0.8037, 0.872], ["O", 0.8849, 0.6592, 0.5476], ["Ti", 0.4286, 0.8768, 0.5592], ["N", 0.6061, 0.957, 0.8646], ["Ti", 0.7703, 0.549, 0.8826], ["O", 0.4806, 0.543, 0.5393], ["O", 0.7914, 0.4871, 0.651], ["O", 0.7591, 0.0206, 0.5901], ["N", 0.1509, 0.0129, 0.6164], ["O", 0.7299, 0.7042, 0.8945], ["Hf", 0.6877, 0.7076, 0.7414], ["Hf", 0.45, 0.9801, 0.9142], ["O", 0.2894, 0.1438, 0.5462], ["O", 0.4418, 0.4704, 0.7567], ["O", 0.9436, 0.612, 0.8919], ["Ti", 0.8585, 0.5534, 0.5906], ["O", 0.0539, 0.4843, 0.836], ["N", 0.719, 0.3015, 0.7293], ["O", 0.5592, 0.9672, 0.5321], ["N", 0.7048, 0.5086, 0.5734], ["O", 0.5949, 0.5923, 0.9708], ["Hf", 0.1072, 0.3902, 0.606], ["O", 0.0174, 0.1272, 0.7031], ["Ti", 0.6035, 0.2667, 0.6901], ["Hf", 0.725, 0.07, 0.895], ["O", 0.9901, 0.0928, 0.5252], ["O", 0.7087, 0.7527, 0.5922], ["O", 0.9414, 0.9017, 0.6374], ["Hf", 0.2224, 0.4457, 0.8182], ["O", 0.7422, 0.7758, 0.6801], ["Ti", 0.8702, 0.3236, 0.9077], ["O", 0.5888, 0.3369, 0.9596], ["N", 0.9906, 0.9701, 0.8887], ["Hf", 0.8055, 0.4549, 0.7163], ["O", 0.9681, 0.2553, 0.8628], ["O", 0.3935, 0.4925, 0.8409], ["O", 0.9848, 0.7936, 0.9446], ["Hf", 0.2845, 0.2096, 0.87], ["Hf", 0.1983, 0.6222, 0.6782], ["O", 0.2623, 0.825, 0.551], ["Ti", 0.8452, 0.9549, 0.7806], ["O", 0.328, 0.6832, 0.712], ["O", 0.2322, 0.3111, 0.7088], ["O", 0.9333, 0.3326, 0.699], ["Hf", 0.0908, 0.3782, 0.7241], ["Ti", 0.6143, 0.7697, 0.643], ["O", 0.3329, 0.503, 0.6687], ["O", 0.5363, 0.8326, 0.9422], ["O", 0.4021, 0.8652, 0.4955], ["Ti", 0.4593, 0.0073, 0.66], ["O", 0.0067, 0.7056, 0.8079], ["O", 0.7823, 0.0883, 0.7556], ["O", 0.9122, 0.6791, 0.628], ["O", 0.9606, 0.4427, 0.58], ["N", 0.9918, 0.3743, 0.9427], ["O", 0.7082, 0.6375, 0.8076], ["Hf", 0.6774, 0.7982, 0.8393], ["O", 0.3371, 0.8803, 0.8836], ["O", 0.1501, 0.5287, 0.752], ["Ti", 0.9667, 0.3625, 0.8161], ["O", 0.716, 0.1506, 0.5158], ["Ti", 0.7121, 0.0094, 0.5351], ["Ti", 0.5577, 0.2547, 0.9104], ["Hf", 0.078, 0.4972, 0.9034], ["Hf", 0.874, 0.8041, 0.5806], ["Hf", 0.4781, 0.5664, 0.7007], ["O", 0.0622, 0.6991, 0.7113], ["O", 0.3543, 0.3776, 0.5105], ["N", 0.6733, 0.2761, 0.6316], ["Hf", 0.3384, 0.475, 0.9073], ["O", 0.984, 0.0147, 0.7955], ["O", 0.6144, 0.5221, 0.8789], ["O", 0.3056, 0.0845, 0.921], ["N", 0.2079, 0.3718, 0.8816], ["O", 0.6069, 0.3786, 0.8046], ["O", 0.0313, 0.8604, 0.5553], ["O", 0.8907, 0.3251, 0.5023], ["Hf", 0.1813, 0.9715, 0.8953], ["O", 0.3715, 0.9266, 0.9771], ["O", 0.32, 0.2898, 0.8106], ["O", 0.574, 0.9154, 0.6373], ["O", 0.5313, 0.4069, 0.673], ["N", 0.1546, 0.1022, 0.854], ["O", 0.3109, 0.7458, 0.8039], ["O", 0.8315, 0.1183, 0.6661], ["Hf", 0.5458, 0.5491, 0.8147], ["Hf", 0.9759, 0.7723, 0.8687], ["O", 0.118, 0.301, 0.5362], ["Hf", 0.3562, 0.3219, 0.6656], ["O", 0.7788, 0.4594, 0.9327], ["O", 0.1729, 0.7446, 0.633], ["O", 0.8097, 0.0957, 0.8397], ["Ti", 0.8792, 0.1883, 0.7209], ["O", 0.5399, 0.742, 0.6982], ["O", 0.655, 0.5434, 0.723], ["Ti", 0.9631, 0.9444, 0.9479], ["Ti", 0.6085, 0.6369, 0.561], ["O", 0.4241, 0.3609, 0.6014], ["O", 0.8342, 0.4196, 0.8526], ["O", 0.1944, 0.5349, 0.9494], ["O", 0.568, 0.1582, 0.7863], ["Ti", 0.7037, 0.1237, 0.6334], ["O", 0.645, 0.6884, 0.5089], ["O", 0.3835, 0.1489, 0.6472], ["O", 0.5933, 0.1042, 0.6763], ["O", 0.9887, 0.2153, 0.6037], ["O", 0.4541, 0.2529, 0.7173], ["O", 0.4213, 0.3125, 0.898], ["O", 0.5269, 0.7133, 0.8511], ["O", 0.6589, 0.2296, 0.8669], ["O", 0.3971, 0.9278, 0.7015], ["O", 0.1057, 0.3257, 0.7877], ["O", 0.9347, 0.4702, 0.7634], ["N", 0.8225, 0.8915, 0.5165], ["Ti", 0.9951, 0.0918, 0.8458], ["Ti", 0.5215, 0.0306, 0.8186], ["O", 0.4286, 0.1021, 0.8565], ["O", 0.7953, 0.9782, 0.9446], ["O", 0.3691, 0.4162, 0.9749], ["Hf", 0.9969, 0.0714, 0.6428], ["Hf", 0.555, 0.6741, 0.9168], ["Ti", 0.2718, 0.1155, 0.6032], ["Ti", 0.6528, 0.4488, 0.6264], ["Ti", 0.1552, 0.8619, 0.5942], ["Hf", 0.4636, 0.311, 0.778], ["O", 0.8083, 0.2025, 0.9302], ["O", 0.9092, 0.9121, 0.0104], ["O", 0.2218, 0.4926, 0.5812], ["O", 0.2179, 0.2655, 0.6224], ["Ti", 0.0075, 0.6179, 0.7623], ["O", 0.3789, 0.9733, 0.603], ["O", 0.6906, 0.8581, 0.7767], ["Ti", 0.3657, 0.4535, 0.565], ["Ti", 0.2934, 0.7307, 0.8604], ["O", 0.8586, 0.6445, 0.7301]]}, "structure_after_r2scan": {"lattice_angstrom": [[11.814, 0.0, 0.0], [0.0, 11.814, 0.0], [0.0, 0.0, 30.582]], "sites_fractional": [["Ga", 0.9774, 0.9296, 0.5016], ["Ga", 0.2655, 0.2308, 0.5063], ["Ga", 0.9724, 0.4224, 0.4718], ["Ga", 0.2685, 0.7809, 0.4878], ["Ga", 0.5029, 0.9635, 0.4738], ["Ga", 0.771, 0.2335, 0.471], ["Ga", 0.4739, 0.4592, 0.4825], ["Ga", 0.7532, 0.7602, 0.4797], ["As", 0.1361, 0.3504, 0.4336], ["Sb", 0.3739, 0.1232, 0.4411], ["As", 0.1182, 0.8689, 0.4428], ["Sb", 0.3641, 0.6163, 0.4389], ["As", 0.6266, 0.3656, 0.4378], ["Sb", 0.8959, 0.0942, 0.4289], ["As", 0.6344, 0.8657, 0.4263], ["Sb", 0.8783, 0.6104, 0.4394], ["Ga", 0.0072, 0.2433, 0.3847], ["Ga", 0.2374, 0.001, 0.3901], ["Ga", 0.0089, 0.7417, 0.3891], ["Ga", 0.2317, 0.4954, 0.3872], ["Ga", 0.5063, 0.2454, 0.388], ["Ga", 0.7415, 0.0033, 0.3828], ["Ga", 0.502, 0.7393, 0.3868], ["Ga", 0.7376, 0.4993, 0.3876], ["As", 0.125, 0.125, 0.338], ["Sb", 0.375, 0.375, 0.338], ["As", 0.125, 0.625, 0.338], ["Sb", 0.375, 0.875, 0.338], ["As", 0.625, 0.125, 0.338], ["Sb", 0.875, 0.375, 0.338], ["As", 0.625, 0.625, 0.338], ["Sb", 0.875, 0.875, 0.338], ["Ga", 0.0087, 0.0, 0.2897], ["Ga", 0.2413, 0.25, 0.2897], ["Ga", 0.0087, 0.5, 0.2897], ["Ga", 0.2413, 0.75, 0.2897], ["Ga", 0.5087, 0.0, 0.2897], ["Ga", 0.7413, 0.25, 0.2897], ["Ga", 0.5087, 0.5, 0.2897], ["Ga", 0.7413, 0.75, 0.2897], ["As", 0.125, 0.375, 0.2414], ["Sb", 0.375, 0.125, 0.2414], ["As", 0.125, 0.875, 0.2414], ["Sb", 0.375, 0.625, 0.2414], ["As", 0.625, 0.375, 0.2414], ["Sb", 0.875, 0.125, 0.2414], ["As", 0.625, 0.875, 0.2414], ["Sb", 0.875, 0.625, 0.2414], ["Ga", 0.0087, 0.25, 0.1931], ["Ga", 0.2413, 0.0, 0.1931], ["Ga", 0.0087, 0.75, 0.1931], ["Ga", 0.2413, 0.5, 0.1931], ["Ga", 0.5087, 0.25, 0.1931], ["Ga", 0.7413, 0.0, 0.1931], ["Ga", 0.5087, 0.75, 0.1931], ["Ga", 0.7413, 0.5, 0.1931], ["As", 0.125, 0.125, 0.1449], ["Sb", 0.375, 0.375, 0.1449], ["As", 0.125, 0.625, 0.1449], ["Sb", 0.375, 0.875, 0.1449], ["As", 0.625, 0.125, 0.1449], ["Sb", 0.875, 0.375, 0.1449], ["As", 0.625, 0.625, 0.1449], ["Sb", 0.875, 0.875, 0.1449], ["Ga", 0.0076, 0.0052, 0.0938], ["Ga", 0.2425, 0.2464, 0.0969], ["Ga", 0.0007, 0.5106, 0.0957], ["Ga", 0.2474, 0.7428, 0.0986], ["Ga", 0.5049, 0.0097, 0.0946], ["Ga", 0.7412, 0.2492, 0.097], ["Ga", 0.5039, 0.5133, 0.0972], ["Ga", 0.7472, 0.7394, 0.0939], ["As", 0.1324, 0.3857, 0.0524], ["Sb", 0.368, 0.133, 0.041], ["As", 0.1328, 0.8651, 0.054], ["Sb", 0.3816, 0.6399, 0.0434], ["As", 0.6214, 0.3828, 0.0553], ["Sb", 0.8798, 0.146, 0.0419], ["As", 0.6286, 0.8815, 0.0497], ["Sb", 0.856, 0.5971, 0.0388], ["Ga", 0.0034, 0.3031, 0.9996], ["Ga", 0.2466, 0.973, 0.0005], ["Ga", 0.9863, 0.7573, 0.0112], ["Ga", 0.2627, 0.4861, 0.0031], ["Ga", 0.478, 0.3075, 0.0052], ["Ga", 0.7762, 0.972, 0.0049], ["Ga", 0.4838, 0.8069, 0.9999], ["Ga", 0.6858, 0.4495, 0.9824], ["O", 0.3966, 0.6194, 0.9105], ["O", 0.5006, 0.7368, 0.582], ["Hf", 0.7284, 0.2067, 0.8002], ["O", 0.1273, 0.9665, 0.9587], ["Hf", 0.4162, 0.773, 0.7493], ["O", 0.574, 0.086, 0.932], ["O", 0.579, 0.5751, 0.6347], ["Ti", 0.987, 0.2151, 0.5442], ["O", 0.9081, 0.8572, 0.7322], ["O", 0.4602, 0.9028, 0.7873], ["O", 0.8963, 0.2324, 0.7813], ["O", 0.1076, 0.4501, 0.6645], ["Hf", 0.9272, 0.7462, 0.6831], ["O", 0.525, 0.6465, 0.7663], ["O", 0.8535, 0.8265, 0.8358], ["O", 0.2249, 0.5619, 0.8649], ["O", 0.1519, 0.778, 0.8721], ["O", 0.8956, 0.6281, 0.5463], ["Ti", 0.4341, 0.8564, 0.5593], ["N", 0.6124, 0.9322, 0.8643], ["Ti", 0.7806, 0.5247, 0.8845], ["O", 0.4861, 0.5241, 0.5401], ["O", 0.8004, 0.4587, 0.6508], ["O", 0.7677, 0.0165, 0.5869], ["N", 0.1572, 0.988, 0.6155], ["O", 0.7379, 0.6821, 0.8939], ["Hf", 0.6963, 0.6821, 0.7401], ["Hf", 0.4559, 0.9567, 0.914], ["O", 0.3013, 0.1213, 0.5477], ["O", 0.4504, 0.4453, 0.7562], ["O", 0.9504, 0.5876, 0.8918], ["Ti", 0.8674, 0.5244, 0.59], ["O", 0.0618, 0.4566, 0.8372], ["N", 0.7279, 0.2765, 0.7291], ["O", 0.5628, 0.9488, 0.5338], ["N", 0.7118, 0.4854, 0.5733], ["O", 0.5995, 0.5701, 0.9696], ["Hf", 0.1139, 0.3617, 0.6076], ["O", 0.0242, 0.0975, 0.7018], ["Ti", 0.6102, 0.2426, 0.6911], ["Hf", 0.7307, 0.047, 0.8945], ["O", 0.9861, 0.074, 0.5267], ["O", 0.7181, 0.7307, 0.5913], ["O", 0.9478, 0.8744, 0.6351], ["Hf", 0.2304, 0.42, 0.8186], ["O", 0.7515, 0.7477, 0.6787], ["Ti", 0.8775, 0.2992, 0.9084], ["O", 0.5978, 0.3168, 0.962], ["N", 0.9968, 0.9452, 0.8878], ["Hf", 0.8148, 0.4292, 0.7163], ["O", 0.9737, 0.2304, 0.8637], ["O", 0.4041, 0.4638, 0.8407], ["O", 0.9892, 0.771, 0.945], ["Hf", 0.2911, 0.185, 0.8704], ["Hf", 0.2067, 0.5976, 0.6765], ["O", 0.27, 0.8033, 0.5506], ["Ti", 0.8545, 0.9275, 0.7789], ["O", 0.3349, 0.6582, 0.711], ["O", 0.2411, 0.2868, 0.7096], ["O", 0.9433, 0.3063, 0.6998], ["Hf", 0.0998, 0.3529, 0.7249], ["Ti", 0.6235, 0.7468, 0.6424], ["O", 0.3416, 0.478, 0.668], ["O", 0.5429, 0.8112, 0.9425], ["O", 0.4058, 0.8546, 0.4954], ["Ti", 0.4688, 0.9822, 0.6606], ["O", 0.0143, 0.6797, 0.8078], ["O", 0.7925, 0.0617, 0.7548], ["O", 0.92, 0.6505, 0.6267], ["O", 0.9681, 0.4111, 0.5792], ["N", 1.0, 0.3512, 0.943], ["O", 0.7158, 0.6144, 0.8056], ["Hf", 0.6867, 0.7737, 0.8379], ["O", 0.3433, 0.8548, 0.8841], ["O", 0.1579, 0.5026, 0.7539], ["Ti", 0.9739, 0.3372, 0.8167], ["O", 0.7104, 0.1247, 0.5077], ["Ti", 0.7155, 0.9909, 0.5335], ["Ti", 0.5685, 0.2341, 0.9127], ["Hf", 0.0864, 0.4723, 0.904], ["Hf", 0.8848, 0.774, 0.578], ["Hf", 0.4864, 0.5418, 0.7005], ["O", 0.0705, 0.6707, 0.7101], ["O", 0.3606, 0.3602, 0.5112], ["N", 0.6792, 0.2499, 0.6317], ["Hf", 0.3479, 0.4513, 0.9076], ["O", 0.9912, 0.9898, 0.7953], ["O", 0.6246, 0.4992, 0.879], ["O", 0.3103, 0.0605, 0.9208], ["N", 0.2174, 0.3474, 0.8824], ["O", 0.6161, 0.3553, 0.8047], ["O", 0.0388, 0.8364, 0.5531], ["O", 0.8945, 0.3082, 0.5024], ["Hf", 0.1878, 0.9459, 0.895], ["O", 0.3787, 0.9099, 0.9772], ["O", 0.3274, 0.2641, 0.8111], ["O", 0.5881, 0.8962, 0.6376], ["O", 0.5392, 0.3825, 0.6722], ["N", 0.1602, 0.0775, 0.854], ["O", 0.3193, 0.7212, 0.8038], ["O", 0.8387, 0.0945, 0.6657], ["Hf", 0.5551, 0.5257, 0.815], ["Hf", 0.9825, 0.7477, 0.8687], ["O", 0.1268, 0.2738, 0.5357], ["Hf", 0.3643, 0.2967, 0.6661], ["O", 0.7873, 0.4368, 0.9345], ["O", 0.1791, 0.7189, 0.6318], ["O", 0.8146, 0.0739, 0.8393], ["Ti", 0.8882, 0.1603, 0.7208], ["O", 0.5482, 0.718, 0.6973], ["O", 0.664, 0.5178, 0.7219], ["Ti", 0.9689, 0.9212, 0.9471], ["Ti", 0.6148, 0.6167, 0.5606], ["O", 0.4289, 0.3356, 0.6013], ["O", 0.842, 0.3957, 0.8539], ["O", 0.2027, 0.5159, 0.9484], ["O", 0.5763, 0.1355, 0.7871], ["Ti", 0.7083, 0.0987, 0.6341], ["O", 0.6497, 0.6698, 0.5086], ["O", 0.393, 0.124, 0.6479], ["O", 0.6006, 0.0812, 0.6785], ["O", 0.9999, 0.1939, 0.6045], ["O", 0.4623, 0.2302, 0.7184], ["O", 0.4303, 0.2862, 0.8997], ["O", 0.5369, 0.688, 0.8498], ["O", 0.665, 0.208, 0.8674], ["O", 0.4052, 0.9018, 0.7012], ["O", 0.1125, 0.2996, 0.7882], ["O", 0.9419, 0.4461, 0.7642], ["N", 0.8266, 0.8705, 0.5168], ["Ti", 0.0024, 0.0672, 0.8453], ["Ti", 0.5286, 0.0054, 0.8184], ["O", 0.4309, 0.0724, 0.8554], ["O", 0.8009, 0.9562, 0.9437], ["O", 0.3765, 0.4001, 0.9753], ["Hf", 0.0017, 0.0458, 0.6413], ["Hf", 0.5634, 0.6541, 0.9163], ["Ti", 0.2803, 0.091, 0.6041], ["Ti", 0.661, 0.4249, 0.6264], ["Ti", 0.1604, 0.838, 0.593], ["Hf", 0.4713, 0.2881, 0.779], ["O", 0.8113, 0.1808, 0.931], ["O", 0.9161, 0.8995, 0.0097], ["O", 0.2267, 0.4659, 0.5825], ["O", 0.2259, 0.239, 0.6237], ["Ti", 0.0163, 0.5927, 0.762], ["O", 0.3861, 0.9478, 0.6043], ["O", 0.7013, 0.8326, 0.7752], ["Ti", 0.3715, 0.4323, 0.5662], ["Ti", 0.2995, 0.7057, 0.8604], ["O", 0.8677, 0.6182, 0.7288]]}, "definitions": "The barrier for holes is the channel's valence edge less the insulator's, and that for electrons is the insulator's conduction edge less the channel's. By our own rule, the glass's valence edge passes over one filled level for every 20 anions, which in oxides usually puts it 0.2 to 0.7 eV under the highest, and with nitrogen can put it further. Its conduction edge passes over up to as many empty levels that are spread over fewer than ten atoms.", "run_times": ["r²SCAN and HSE06 on the channel's crystal in our DFT code (8 atoms): 91 s on 16 vCPUs (AMD EPYC).", "melt, quench and vibrations of the glass with PET-MAD, 6 runs (99 atoms): 1,106 to 1,254 s each on 4 vCPUs (Intel Xeon).", "r²SCAN relaxation of the glass in our DFT code, 6 runs (99 atoms): 275 to 883 s each on 16 vCPUs (AMD EPYC, Intel Xeon).", "levels of the glass in our DFT code, once with HSE06 and twice with dielectric-dependent PBE0, 6 runs (99 atoms): 352 to 771 s each on 16 vCPUs (AMD EPYC).", "melt and quench of the insulator on the channel with PET-MAD, 10 runs (239 atoms): 547 to 1,084 s each on 16 vCPUs (AMD EPYC, Intel Xeon).", "r²SCAN relaxation of the stack in our DFT code, 10 runs (239 atoms): 339 to 561 s each on 16 vCPUs (AMD EPYC, Intel Xeon)."]}